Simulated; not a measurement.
{"formula": "LaY3Al2", "space_group": "Pmc2_1", "property": "relaxed structure and formation energy", "method": {"name": "r²SCAN", "program": "dft", "known_error": "On alloys and other crystals with few anions or none in our tests, it missed measured formation enthalpies by 0.05 eV per atom and volumes by 1.5% on average. Its competing phases and elements may have used any of our builds. Put on one zero, their energies agreed within 0.13 meV per atom in nine of ten, but about one magnetic run in fifty ended in another state."}, "notes": ["A learned potential took the relaxation's first steps, and DFT finished it. No distortion of lower symmetry was looked for, except any that an order of spins or orbitals brings, so the crystal may be unstable against one.", "The hull is built from a list of measured and predicted phases of these elements, in the same method. Most of those were relaxed by a learned potential and then loosely by DFT, which in a few left the potential's cell as it was.", "In our tests the cohesive energies of 22 transition metals missed by 0.4 eV per atom on average, and a compound carries its elements' errors in proportion.", "The states at the Fermi level are averaged over about 0.1 eV.", "A label such as Y1 counts that element's sites, in the structure's order.", "The formation energy is relative to double hcp La, hcp Y (ferromagnetic in r²SCAN, unlike the real metal; the moments lower that metal by about 40 meV per Y atom) and fcc Al.", "Our list of phases has no other structure of this formula, so none was compared."], "structure": {"cell": {"a": 5.169, "b": 9.753, "c": 6.607}, "sites": [["La", "2a", 0, 0.0437, 0], ["Y", "2a", 0, 0.3261, 0.3565], ["Y", "2b", 0.5, 0.1861, 0.7223], ["Y", "2b", 0.5, 0.4524, 0.0722], ["Al", "2a", 0, 0.3609, 0.8303], ["Al", "2b", 0.5, 0.1482, 0.2527]], "relaxed_in": "r²SCAN", "before_relaxation": {"source": "a calculated one from the Alexandria database", "space_group": "Pmc2_1", "cell": {"a": 5.163, "b": 9.736, "c": 6.603}, "sites": [["La", "2a", 0, 0.0431, 0], ["Y", "2a", 0, 0.3267, 0.3589], ["Y", "2b", 0.5, 0.1865, 0.7188], ["Y", "2b", 0.5, 0.4529, 0.0721], ["Al", "2a", 0, 0.3597, 0.8323], ["Al", "2b", 0.5, 0.1486, 0.2497]]}}, "values": {"formation_energy_eV_per_atom": -0.31, "energy_above_hull_meV_per_atom": 26, "cohesive_energy_eV_per_atom": 4.22, "band_gap_eV": 0.0, "states_at_fermi_level_per_eV_per_atom": 0.84, "unenhanced_sommerfeld_coefficient_mJ_per_K2_per_mol_of_atoms": 1.98, "density_g_per_cm3": 4.58, "volume_Å3_per_atom": 27.76, "magnetic_order": "none", "dimensions_of_bonding": 3, "is_polar": true, "nearest_neighbours_Å": {"Y–Al": 3.06, "La–Al": 3.24}, "neighbours": {"La": "5 Al (2 at 3.24, 1 at 3.29 and 2 at 3.58 Å), 2 La at 3.41 Å and 6 Y at 3.46 to 3.73 Å", "Y1": "5 Al at 3.06 to 3.49 Å, 6 Y (2 at 3.42, 2 at 3.66 and 2 at 3.79 Å) and 2 La at 3.62 and 3.73 Å", "Y2": "5 Al at 3.12 to 3.52 Å, 4 La (2 at 3.46 and 2 at 3.72 Å) and 4 Y (1 at 3.48, 1 at 3.66 and 2 at 3.79 Å)", "Y3": "5 Al (2 at 3.17, 1 at 3.20 and 2 at 3.59 Å) and 8 Y at 3.42 to 3.66 Å", "Al1": "9 Y at 3.06 to 3.59 Å and 1 La at 3.29 Å", "Al2": "6 Y at 3.12 to 3.52 Å and 4 La (2 at 3.24 and 2 at 3.58 Å)"}, "lowest_mixture_of_other_formulas": [{"formula": "Y2Al", "space_group": "Pnma", "share_of_atoms": 0.5, "formation_energy_eV_per_atom": -0.336, "structure_is_from": "the Materials Project"}, {"formula": "Y3Al2", "space_group": "I4/mcm", "share_of_atoms": 0.278, "formation_energy_eV_per_atom": -0.4, "structure_is_by_analogy": true}, {"formula": "La3Al", "space_group": "P6_3/mmc", "share_of_atoms": 0.222, "formation_energy_eV_per_atom": -0.259, "structure_is_from": "the Materials Project"}], "energy_above_that_mixture_meV_per_atom": 26}, "notes_on_the_results": {"notes": ["No lower state came from starting with parallel or opposed spins."]}, "run_times": {"relaxation_and_ground_state": ["The learned potential PET-MAD, first guess at the structure, which DFT may not use (12 atoms): 11 s on 4 vCPUs (AMD EPYC).", "r²SCAN single point, 12 runs (12 atoms): from 16 s (108 k-points, light settings) to 59 s (108 k-points, spin-polarised, light settings) on 4 vCPUs (AMD EPYC), summing to 7.5 min.", "r²SCAN single point, 9 runs: from 12 s (12 atoms, 280 k-points) to 39 s (24 atoms, 60 k-points, spin-polarised, light settings) on 16 vCPUs, summing to 3.7 min.", "r²SCAN relaxation (12 atoms, 120 k-points, 7 steps): 18 s on 16 vCPUs (AMD EPYC).", "r²SCAN single point with band energies (12 atoms, 140 k-points, bands at 150 k-points): 20 s on 16 vCPUs (AMD EPYC).", "Together these used 1.7 vCPU-hours."]}}